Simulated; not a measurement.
{"formula": "LaPt3Sn", "space_group": "I4mm", "property": "relaxed structure and formation energy", "method": {"name": "r²SCAN", "program": "our DFT code", "known_error": "On alloys and other crystals with few anions or none in our tests, it missed measured formation enthalpies by 0.05 eV per atom and volumes by 1.5% on average. Its competing phases and elements may have used any of our builds. Put on one zero, their energies agreed within 0.13 meV per atom in nine of ten, but about one magnetic run in fifty ended in another state."}, "notes": ["The values with spin–orbit coupling rest on a further run, with no atom moved. All the others leave it out. In our tests on six compounds, our DFT code and VASP differed by 0.01 eV per atom on average in the coupling's effect on the formation energy.", "The hull is built from a list of measured and predicted phases of these elements, in the same method. Most of those were relaxed by a learned potential and then loosely by DFT, which in a few left the potential's cell as it was.", "In our tests the cohesive energies of 22 transition metals missed by 0.4 eV per atom on average, and a compound carries its elements' errors in proportion.", "The states at the Fermi level are averaged over about 0.1 eV.", "A label such as Pt1 counts that element's sites, in the structure's order.", "The formation energy is relative to double hcp La, fcc Pt and grey Sn.", "r²SCAN puts grey tin, the reference for Sn, about 0.1 eV per atom too far below white tin, the metal (against the real difference in Mehl et al., arXiv:2010.07168). So a metal's formation energy can be about 0.1 eV too high for each Sn atom, as our fit to measured intermetallics also finds, with a wide scatter. That changes its energy above the hull only where elemental Sn is a competing phase."], "values": {"formation_energy_eV_per_atom": -0.886, "energy_above_hull_meV_per_atom": 85, "cohesive_energy_eV_per_atom": 5.73, "band_gap_eV": 0.0, "states_at_fermi_level_per_eV_per_atom": 0.47, "unenhanced_sommerfeld_coefficient_mJ_per_K2_per_mol_of_atoms": 1.11, "density_g_per_cm3": 13.3, "volume_Å3_per_atom": 21.04, "magnetic_order": "none", "formation_energy_with_spin_orbit_eV_per_atom": -0.854, "band_gap_with_spin_orbit_eV": 0.0, "states_at_fermi_level_with_spin_orbit_per_eV_per_atom": 0.51, "dimensions_of_bonding": 3, "is_polar": true, "nearest_neighbours_Å": {"Pt–Sn": 2.58, "La–Pt": 3.07}, "neighbours": {"La": "8 Pt (4 at 3.07 and 4 at 3.32 Å) and 4 Sn at 3.47 Å", "Pt1": "1 Sn at 2.58 Å, 4 Pt at 2.76 Å and 4 La at 3.07 Å", "Pt2": "2 Sn at 2.64 Å, 6 Pt (2 at 2.76 and 4 at 2.97 Å) and 2 La at 3.32 Å", "Sn": "5 Pt (1 at 2.58 and 4 at 2.64 Å) and 4 La at 3.47 Å"}, "lowest_mixture_of_other_formulas": [{"formula": "La3Pt8Sn3", "space_group": "C2/m", "share_of_atoms": 0.764, "formation_energy_eV_per_atom": -1.008, "structure_is_by_analogy": true}, {"formula": "La2Pt7", "space_group": "R-3m", "share_of_atoms": 0.164, "formation_energy_eV_per_atom": -0.962, "structure_is_by_analogy": true}, {"formula": "PtSn", "space_group": "P6_3/mmc", "share_of_atoms": 0.073, "formation_energy_eV_per_atom": -0.607, "structure_is_from": "the Materials Project"}], "energy_above_that_mixture_meV_per_atom": 85}, "structure": {"cell": {"a": 4.201, "c": 11.923}, "sites": [["La", "2a", 0, 0, 0], ["Pt", "2a", 0, 0, 0.4338], ["Pt", "4b", 0, 0.5, 0.284], ["Sn", "2a", 0, 0, 0.6503]], "relaxed_in": "r²SCAN", "before_relaxation": {"source": "a guess, made by putting other elements into a known structure and scaling its cell", "space_group": "I4mm", "cell": {"a": 4.309, "c": 11.448}, "sites": [["La", "2a", 0, 0, 0], ["Pt", "2a", 0, 0, 0.4195], ["Pt", "4b", 0, 0.5, 0.2544], ["Sn", "2a", 0, 0, 0.6362]]}}, "notes_on_the_results": {"notes": ["DFT reaches this structure both by itself and after a learned potential has taken the relaxation's first steps. No distortion of lower symmetry was looked for, except any that an order of spins or orbitals brings, so the crystal may be unstable against one.", "Another structure of this formula, one built by analogy with a form of LaPt₃Si, in space group P4mm, lies 40 meV per atom below the crystal. That structure has a formation energy of −0.926 eV per atom and 21.4 Å³ per atom, and is listed with 5 atoms in its primitive cell. On its own mesh of k-points, that structure's gap is zero in r²SCAN.", "No lower state came from starting with parallel spins."]}, "run_times": {"relaxation_and_ground_state": ["The learned potential PET-MAD, first guess at the structure, which DFT may not use (5 atoms): 11 s on 4 vCPUs (AMD EPYC).", "Our DFT code, r²SCAN single point, 6 runs (5 atoms): from 8 s (100 k-points, spin-polarised) to 20 s (864 k-points) on 4 vCPUs (AMD EPYC), summing to 71 s.", "Our DFT code, r²SCAN relaxation, 2 runs (5 atoms): 10 s (147 k-points, 5 steps) and 23 s (400 k-points, 6 steps) on 4 vCPUs (AMD EPYC).", "Our DFT code, r²SCAN single point with band energies (5 atoms, 400 k-points, bands at 184 k-points): 20 s on 4 vCPUs (AMD EPYC).", "Our DFT code, r²SCAN single point with density of states (5 atoms, 243 k-points, 1,944-point k-mesh for the density of states): 12 s on 4 vCPUs (AMD EPYC).", "Our DFT code, r²SCAN+SOC single point with density of states (5 atoms, 243 k-points, 1,944-point k-mesh for the density of states): 14 s on 16 vCPUs (AMD EPYC).", "Together these used 14 vCPU-minutes."]}}